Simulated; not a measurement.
{"formula": "Mn3N2", "space_group": "I4/mmm", "property": "vacancy", "of": {"defect": "Mn vacancy", "site": ["Mn", "2a", 0, 0, 0], "charge": 0}, "method": {"name": "r²SCAN supercell, relaxed in a fixed cell", "program": "dft", "known_error": "In 25 pure metals the vacancy's energy was 0.3 eV from the measured one on average and up to 1.1 eV off; no alloy or metallic compound was checked, and of magnetic compounds only two oxides, whose O vacancies were 0.3 and 0.9 eV too high."}, "notes": ["It is in an antiferromagnetic supercell of 100 atoms that repeats every 9.4 Å.", "In the compound the chemical potential of Mn is at most its element's, and wherever it is lower, the vacancy costs less by as much.", "An element's sites are numbered in the order in which the structure lists them.", "The remaining notes are on the crystal's structure and ground state.", "r²SCAN can give a metal moments that are too large, or that the real one lacks, and can choose the wrong order.", "r²SCAN's large moments on Mn made several metals' volumes over 5% too large in our tests."], "structure": {"cell": {"a": 2.962, "c": 12.055}, "sites": [["Mn", "2a", 0, 0, 0], ["Mn", "4e", 0, 0, 0.3335], ["N", "4e", 0, 0, 0.1603]], "relaxed_in": "r²SCAN", "starting_structure": "a calculated one from the Materials Project"}, "values": {"formation_energy_with_its_atom_put_in_its_element_eV": 1.67, "the_same_with_no_atom_moved_eV": 1.83, "element_as": "antiferromagnetic δ-Mn (space group Im-3m, lower in r²SCAN than its usual form)", "change_of_net_moment_muB": 3.7}, "ground_state": {"method": "r²SCAN", "program": "dft", "energy_above_hull_meV_per_atom": 0, "magnetic_order": "antiferromagnetic"}, "notes_on_the_results": {"notes": ["Of the sites that DFT relaxed, the cheapest is Mn1.", "Relaxing moves the nearest atoms: 2 N by 0.06 Å outwards on average.", "A learned potential (PET-OMat) gave DFT its first guesses, and found no other low minimum by pushing the atoms around this vacancy. Also relaxed: Mn2, 0.20 eV higher (its largest move is N's 0.14 Å). That comparison is only on the relaxation's coarser k-points."]}, "run_times": {"this_property": ["The learned potential PET-OMat, relaxations of a supercell with a vacancy (99 atoms, 2 defect positions): 54 s on 16 vCPUs (AMD EPYC).", "r²SCAN relaxation in a fixed cell, 3 runs (18 k-points, spin-polarised, 5 steps): from 2.3 min (100 atoms) to 4.5 min (99 atoms) on 16 vCPUs (AMD EPYC), summing to 11 min.", "r²SCAN single point, 4 runs (spin-polarised): from 85 s (99 atoms, 18 k-points) to 9.8 min (99 atoms, 144 k-points) on 16 vCPUs (AMD EPYC), summing to 16 min.", "r²SCAN single point (10 atoms, 180 k-points, spin-polarised): 18 s on 4 vCPUs (AMD EPYC).", "Together these used 7.4 vCPU-hours.", "Its runs, timed or not, include those on the perfect crystal, but not any shared ones behind its element's energy."]}}